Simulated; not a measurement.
{"film": "amorphous InGaZnO₄ of low density (5.53 g/cm³)", "defect": "one added H", "series": "Added H atoms in amorphous InGaZnO₄ of low density (5.53 g/cm³), from site to site", "method": "Plane-wave PAW DFT in our DFT code, at the one k-point (¼, ¼, ¼) and at the film's own fixed lattice. r²SCAN found the structures, with the middle of a smooth cutoff at 330 eV in the searches and then at 540 eV. HSE06, DD-PBE0 and HISS are single points at those structures, at 510 eV. DD-PBE0 has 1/ε∞ = 0.292 of exact exchange, by the film's calculated ε∞, and HISS is a double range-separated hybrid. An even number of electrons was relaxed without spin, and then tested for a lower magnetic state in r²SCAN, but in the hybrids only at saddles with a narrow gap. \"HSE06, relaxed\" is no single point, but has each structure converged again in HSE06. At each charge DFT relaxed starting structures about the site, and for a full shell that stayed there a learned potential proposed more. The lowest form at the site was taken, which needn't be the lowest in the cell. Where hops were searched, it then settled, step by step, into any lower minimum that it reaches with its electrons kept, either over less than 0.2 eV or, if that minimum is no hop away, by a way no higher than its lowest hop. Values are for the settled form unless they say otherwise. H was searched throughout one sphere, of radius 3.5 Å about an O, so its forms lie at different places. At +1 it's a hydroxyl. At −1 it was searched as H⁻ on metal, and separately as a hydroxyl beside two electrons that metals trap within 4.2 Å of the H, and a level takes the lower of those in each method unless it says otherwise. That second search mostly began by drawing two metals together as the O between them made way. It had no learned potential, hops or settling, so how fast its form arises is unknown, and charge 0 wasn't started from it. A hop moves an O or H by over 1.5 Å to another site, or changes what an H is bonded to. It keeps any trapped electrons at every minimum and saddle on its way, and in r²SCAN has a barrier back of at least 0.15 eV. Its barrier is r²SCAN's highest saddle over the start, with no zero-point energy or correction for images. Where it has several, those within 0.1 eV of that one were tested too, and some lower ones, as where its prefactor is large. Its rate adds the waiting time over any of them that lengthens the wait by a quarter or more in some method. An untested one may still be the slowest. A rate is along that one way, and counts no time in any minimum but the start. A hop's end may fall further. A single hop may be undone, so these aren't the activation energies of diffusion. Climbing-image nudged elastic bands (NEBs) ran towards the likeliest neighbouring minima. A saddle was sought at each hump, and any that converged was relaxed down both sides, until saddles, or NEBs with no hump, joined the two ends, or a few rounds had run. The lowest hops found are given, with each sort of end in turn. Rates are from harmonic transition-state theory with quantum modes and no thermal expansion, times Skodje and Truhlar's tunnelling factor for a parabolic barrier. A prefactor is one saddle's rate divided by exp(−barrier/kT), so it includes the zero-point energy, which the barrier leaves out. Every method's rate has r²SCAN's prefactor, in which any other mode within 15 cm⁻¹ of zero counts as 15. The modes are the whole cell's, at the lower cutoff. Structures and charges are r²SCAN's. In, Ga and Zn count as bonded to O within 2.65, 2.35 and 2.5 Å, and to H within 2.45, 2.2 and 2.25. A bond to O is broken or made if it passes that by 0.15 Å on both sides. Coordinates are in Å from the O, the vacant site, the H or the middle of two H.", "film's_making": "The film is modelled by 8 cubic, periodic and stoichiometric cells of 168 atoms, with no surface and no hydrogen of their own. A learned potential cooled each from a melt, at 10 K/ps from 1,900 to 700 K, in a swollen box that it then released, which left it less dense, with wider voids. r²SCAN relaxed the cells to zero pressure, though a cube keeps a shear stress of about 1 GPa, and aged them: it put a vacancy (neutral, and +2) or a proton at each O, or a hydride beside each metal atom, relaxed, undid that and relaxed again, and kept any form that was over 0.04 eV lower with no O–O or metal–metal bond. A wider search can still find lower ones. A sputtered or ALD film isn't made so, and its structure may differ.", "known_errors": "At 34 sites r²SCAN's search was repeated with twice the effort and another seed. Of their 50 lowest barriers, 37 stayed within 0.05 eV. The rest moved by a median of 24%, and three several-fold, mostly as the defect began in another form. At the full cutoff and with opposite finite differences, 12 hops' r²SCAN prefactors moved by 0.08 of a decade (root mean square; 20%), but the harmonic approximation itself wasn't tested. Converged again in cells eight times as large, in r²SCAN at the lower cutoff, 61 barriers moved by 0.10 eV (root mean square; 12% of their mean), and most where the defect rearranges the film widely. Nine more had saddles whose filled level lay over r²SCAN's conduction edge or within 0.3 eV of it, and at least four of those ionised. Even with their electrons kept at the defect, the nine fell by 25% on average (17% in HSE06 at those structures), and two by over 75%. At the same structures, 31 r²SCAN barriers differed in VASP by 0.05 eV (root mean square; 6%). Against the RPA at the same structures, 36 barriers of defects with H were on average 12% lower in r²SCAN, and 7 to 8% in HSE06 and DD-PBE0, while HISS's scattered by 12%. For 24 of bare vacancies, the root mean square difference was 5% in HSE06 and DD-PBE0, 10% in r²SCAN and 14% in HISS. ", "lab_check": "We found no measurement of single hops in a film, or of H⁻'s, so only H⁺'s long-range diffusion was tested. For H⁺ in crystalline In₂O₃, HSE06's diffusivity at 450 °C was 6 times the measured one, within our bar of 30 times, but its activation energy was 44% (0.21 eV) too high, which misses our bar of 25%. In amorphous InGaZnO₄, HSE06's diffusivity (a geometric mean of eight cells) was off from four measured ones by a factor of 12 (from the logarithms' root mean square), within the bar of 30, being about 12 times too low at 100 °C and 19 times too high at 400. Its activation energy was 54% (0.44 eV) over the slope through those four, which misses the bar of 25%, and the other methods' were 46 to 68% over. The search was widened after the first comparison, in which HSE06 had a factor of 14 and 61%. The four are from one study, by way of a later paper's figure, of films rich in H whose ratio we took to be 1:1:1, and don't lie on one line: deuterium's slope up to 200 °C is 0.89 eV, and H's from 300 °C is 1.29. In crystalline ZnO, where we set no bar as measured slopes disagree, HSE06's diffusivity at 300 °C was about 85 times two measured ones, which traps may lower. Models of films' anneals and transistors' drift that were built on like calculations have missed their tests against measurements.", "cell": {"atoms": "In24 Ga24 Zn24 O96", "side_Å": 13.16, "film's_density_g/cm³": 5.53}, "site": "cell 4, site 141, an O that was chosen at random, apart from its cell's others", "charges": [{"charge": "+1", "start": {"hydrogen_is": "a hydroxyl", "hydrogen": [{"nearest_O_Å": 0.996, "next_O_Å": 1.62, "between_those_O_Å": 2.57, "nearest_O's_metals": "In at 2.09 Å (5 O), In at 2.14 Å (6 O), In at 2.52 Å (7 O)", "Bader_charge_e": 0.63}]}, "search": "16 relaxations at neighbouring places, 31 NEBs and 36 saddles", "hops": [{"hop": "the proton moves to another O", "saddles_on_the_way": 1, "H_moves_Å": [1.41], "film's_change": {"furthest_move": "Zn by 0.62 Å", "move_over_0.5_Å": "1 Zn", "bonds_broken": "1 Zn–O", "bonds_made": "1 In–O"}, "saddle": {"its_unstable_mode_moves_most": "H", "hydrogen": [{"nearest_O_Å": 1.194, "next_O_Å": 1.26, "between_those_O_Å": 2.37, "nearest_O's_metals": "In at 2.09 Å (5 O), In at 2.13 Å (6 O), In at 2.41 Å (7 O)", "Bader_charge_e": 0.61}], "atoms_within_3.5_Å_of_the_moving_H_xyz": "H 0.00 0.00 0.00; O -0.04 -0.62 -1.02; O -0.28 0.10 1.22; In -0.61 -2.03 0.42; O 0.37 2.11 -0.99; In -1.47 2.21 -0.07; In 1.31 0.19 2.57; In -1.57 -0.54 -2.49; Ga 1.88 2.51 -0.01; O -2.66 1.05 -1.53; O 3.00 -1.15 -0.44; In 1.77 -1.89 -1.97; O 2.46 1.57 1.47; Zn 0.87 1.56 -2.83; O -2.70 -1.86 0.93", "imaginary_wavenumber_cm⁻¹": 1087}, "end": {"hydrogen_is": "a hydroxyl", "hydrogen": [{"nearest_O_Å": 0.978, "next_O_Å": 2.01, "between_those_O_Å": 2.65, "nearest_O's_metals": "In at 2.11 Å (6 O), In at 2.25 Å (5 O)", "Bader_charge_e": 0.59}]}, "end_over_the_start_eV": {"r²SCAN": 0.14, "HSE06": 0.09, "DD-PBE0": 0.08, "HISS": 0.08, "HSE06, relaxed": 0.08}, "barrier_eV": {"r²SCAN": 0.53, "HSE06": 0.53, "DD-PBE0": 0.55, "HISS": 0.56, "HSE06, relaxed": 0.53}, "barrier's_range_across_methods": {"eV": 0.03, "percent_of_their_mean": 5}, "zero-point_change_eV": -0.11, "rates": {"100 °C": {"prefactor_THz": 1200.0, "log10_of_the_rate_per_second": {"r²SCAN": 7.9, "HSE06": 7.9, "DD-PBE0": 7.7, "HISS": 7.5, "HSE06, relaxed": 7.9}, "range_in_decades": 0.4, "H's_rate_over_D's": 5.0}, "250 °C": {"prefactor_THz": 340.0, "log10_of_the_rate_per_second": {"r²SCAN": 9.4, "HSE06": 9.4, "DD-PBE0": 9.3, "HISS": 9.1, "HSE06, relaxed": 9.4}, "range_in_decades": 0.3, "H's_rate_over_D's": 2.9}, "400 °C": {"prefactor_THz": 190.0, "log10_of_the_rate_per_second": {"r²SCAN": 10.3, "HSE06": 10.3, "DD-PBE0": 10.2, "HISS": 10.1, "HSE06, relaxed": 10.3}, "range_in_decades": 0.2, "H's_rate_over_D's": 2.3}}}, {"hop": "the proton moves to another O", "saddles_on_the_way": 1, "H_moves_Å": [3.37], "film's_change": {"furthest_move": "O by 0.87 Å", "move_over_0.5_Å": "3 O, 1 Zn and 1 In", "bonds_broken": "2 In–O and 1 Zn–O", "bonds_made": "1 In–O"}, "saddle": {"its_unstable_mode_moves_most": "H", "hydrogen": [{"nearest_O_Å": 1.023, "next_O_Å": 1.49, "between_those_O_Å": 2.47, "nearest_O's_metals": "In at 2.05 Å (4 O), In at 2.09 Å (5 O)", "Bader_charge_e": 0.61}], "atoms_within_3.5_Å_of_the_moving_H_xyz": "H 0.00 0.00 0.00; O -0.21 0.98 0.21; O 0.42 -1.41 0.17; In -0.50 0.37 2.15; O 0.61 -0.14 -2.20; In 2.21 -0.18 -0.81; In -1.72 1.38 -1.18; In -0.48 -1.83 -1.76; O -2.67 -0.45 -0.70; O 3.10 0.68 0.89; Zn 1.63 -2.87 0.63; O 2.35 1.97 -1.54", "imaginary_wavenumber_cm⁻¹": 51}, "end": {"hydrogen_is": "a hydroxyl", "hydrogen": [{"nearest_O_Å": 0.981, "next_O_Å": 1.74, "between_those_O_Å": 2.71, "nearest_O's_metals": "Zn at 1.96 Å (4 O), In at 2.18 Å (5 O)", "Bader_charge_e": 0.58}]}, "end_over_the_start_eV": {"r²SCAN": 0.49, "HSE06": 0.47, "DD-PBE0": 0.46, "HISS": 0.42, "HSE06, relaxed": 0.46}, "barrier_eV": {"r²SCAN": 0.96, "HSE06": 0.88, "DD-PBE0": 0.85, "HISS": 0.77, "HSE06, relaxed": 0.89}, "barrier's_range_across_methods": {"eV": 0.19, "percent_of_their_mean": 22}, "zero-point_change_eV": 0.03, "rates": {"100 °C": {"prefactor_THz": 0.97, "log10_of_the_rate_per_second": {"r²SCAN": -1.0, "HSE06": 0.1, "DD-PBE0": 0.5, "HISS": 1.5, "HSE06, relaxed": 0.0}, "range_in_decades": 2.5, "H's_rate_over_D's": 1.1}, "250 °C": {"prefactor_THz": 1.1, "log10_of_the_rate_per_second": {"r²SCAN": 2.8, "HSE06": 3.6, "DD-PBE0": 3.8, "HISS": 4.6, "HSE06, relaxed": 3.5}, "range_in_decades": 1.8, "H's_rate_over_D's": 1.1}, "400 °C": {"prefactor_THz": 1.1, "log10_of_the_rate_per_second": {"r²SCAN": 4.8, "HSE06": 5.5, "DD-PBE0": 5.7, "HISS": 6.3, "HSE06, relaxed": 5.4}, "range_in_decades": 1.4, "H's_rate_over_D's": 1.1}}}, {"hop": "the proton moves to another O", "saddles_on_the_way": 1, "at_the_highest": "a rearrangement on the way", "H_moves_Å": [2.79], "film's_change": {"furthest_move": "In by 1.29 Å", "move_over_0.5_Å": "2 In, 2 Zn and 2 O", "bonds_broken": "3 In–O and 3 Zn–O", "bonds_made": "3 In–O and 1 Zn–O"}, "saddle": {"its_unstable_mode_moves_most": "Zn", "hydrogen": [{"nearest_O_Å": 0.993, "next_O_Å": 1.68, "between_those_O_Å": 2.62, "nearest_O's_metals": "In at 2.09 Å (5 O), In at 2.14 Å (5 O), In at 2.35 Å (6 O)", "Bader_charge_e": 0.62}], "moving_O's_metals": "Ga at 1.85 Å (4 O), Zn at 2.02 Å (4 O), In at 2.18 Å (5 O)", "atoms_within_3.5_Å_of_the_moving_O_xyz": "O 0.00 0.00 0.00; H -1.39 -0.93 -0.16; Ga 0.60 -0.40 -1.70; Zn -1.12 1.67 0.10; In 0.45 -1.92 0.93; O -1.99 -1.61 -0.57; O 1.44 -1.97 -1.06; Zn 1.99 0.62 1.74; O -2.55 0.88 -1.14; O 1.15 -0.97 2.61; O -2.54 -0.22 1.81; O 2.11 0.50 -2.26; O -0.04 3.08 -0.80; O -0.58 -0.75 -3.04; O 1.37 2.42 1.70; O -1.48 2.33 1.89; O 3.25 -0.40 0.75", "imaginary_wavenumber_cm⁻¹": 34}, "end": {"hydrogen_is": "a hydroxyl", "hydrogen": [{"nearest_O_Å": 0.99, "next_O_Å": 1.74, "between_those_O_Å": 2.67, "nearest_O's_metals": "In at 2.09 Å (4 O), In at 2.18 Å (5 O), In at 2.31 Å (6 O)", "Bader_charge_e": 0.62}]}, "end_over_the_start_eV": {"r²SCAN": 0.94, "HSE06": 0.83, "DD-PBE0": 0.81, "HISS": 0.76, "HSE06, relaxed": 0.82}, "barrier_eV": {"r²SCAN": 1.22, "HSE06": 1.13, "DD-PBE0": 1.1, "HISS": 1.03}, "barrier's_range_across_methods": {"eV": 0.18, "percent_of_their_mean": 16}, "zero-point_change_eV": 0.04, "rates": {"100 °C": {"prefactor_THz": 2.2, "log10_of_the_rate_per_second": {"r²SCAN": -4.1, "HSE06": -2.9, "DD-PBE0": -2.5, "HISS": -1.6}, "range_in_decades": 2.5, "H's_rate_over_D's": 1.0}, "250 °C": {"prefactor_THz": 2.8, "log10_of_the_rate_per_second": {"r²SCAN": 0.7, "HSE06": 1.6, "DD-PBE0": 1.8, "HISS": 2.5}, "range_in_decades": 1.8, "H's_rate_over_D's": 1.0}, "400 °C": {"prefactor_THz": 3.1, "log10_of_the_rate_per_second": {"r²SCAN": 3.4, "HSE06": 4.1, "DD-PBE0": 4.2, "HISS": 4.7}, "range_in_decades": 1.4, "H's_rate_over_D's": 1.0}}, "notes": ["At the saddle, a run in relaxed HSE06 failed."]}]}, {"charge": "−1", "start": {"hydrogen_is": "H on metal", "hydrogen": [{"nearest_O_Å": 2.604, "its_metals": "Zn at 1.63 Å (3 O), Zn at 1.71 Å (3 O)", "Bader_charge_e": -0.41}]}, "search": "22 relaxations at neighbouring places, 12 NEBs and 21 saddles", "ionising": "It can give electrons to the conduction band, as it becomes a hydroxyl. In r²SCAN the lowest such way found has its top 1.30 eV over the start. That is only an upper bound, and has no rate, since the band lies well over its true edge at this k-point. That way is lower than any hop that was found at this charge, so in r²SCAN it would probably ionise first.", "hops": [{"hop": "H moves among the metals", "saddles_on_the_way": 1, "H_moves_Å": [3.12], "film's_change": {"furthest_move": "O by 1.47 Å", "move_over_0.5_Å": "5 O", "bonds_broken": "1 In–O and 2 Zn–O", "bonds_made": "5 Zn–O"}, "saddle": {"its_unstable_mode_moves_most": "O", "hydrogen": [{"nearest_O_Å": 2.541, "its_metals": "Zn at 1.67 Å (4 O), Zn at 2.01 Å (4 O)", "Bader_charge_e": -0.45}], "moving_O's_metals": "Zn at 1.94 Å (4 O), Zn at 1.98 Å (4 O), Zn at 2.02 Å (4 O), Zn at 2.30 Å (5 O), Zn at 2.48 Å (4 O)", "atoms_within_3.5_Å_of_the_moving_O_xyz": "O 0.00 0.00 0.00; Zn -1.45 -0.71 -1.08; Zn 1.04 0.41 1.63; Zn 1.64 0.51 -1.05; Zn -1.44 1.68 0.64; Zn -0.21 -2.13 1.25; H 2.52 0.09 0.31; O -0.72 1.19 2.36; O -2.78 0.03 0.27; O -1.72 -2.39 0.04; O 0.54 -1.33 2.83; O 0.81 1.65 -2.62; O -1.35 -0.37 -2.91; O 2.15 -0.91 -2.38; O -0.10 3.40 0.13; Zn 1.40 -2.56 -1.86", "imaginary_wavenumber_cm⁻¹": 140}, "end": {"hydrogen_is": "H on metal", "hydrogen": [{"nearest_O_Å": 2.514, "its_metals": "Zn at 1.59 Å (3 O), Zn at 2.17 Å (4 O), In at 2.26 Å (4 O)", "Bader_charge_e": -0.44}]}, "end_over_the_start_eV": {"r²SCAN": 0.63, "HSE06": 0.7, "DD-PBE0": 0.73, "HISS": 0.92, "HSE06, relaxed": 0.71}, "barrier_eV": {"r²SCAN": 1.37, "HSE06": 1.49, "DD-PBE0": 1.54, "HISS": 1.76, "HSE06, relaxed": 1.49}, "barrier's_range_across_methods": {"eV": 0.39, "percent_of_their_mean": 26}, "zero-point_change_eV": -0.11, "rates": {"100 °C": {"prefactor_THz": 2900.0, "log10_of_the_rate_per_second": {"r²SCAN": -3.0, "HSE06": -4.6, "DD-PBE0": -5.4, "HISS": -8.3, "HSE06, relaxed": -4.6}, "range_in_decades": 5.3, "H's_rate_over_D's": 1.3}, "250 °C": {"prefactor_THz": 1700.0, "log10_of_the_rate_per_second": {"r²SCAN": 2.1, "HSE06": 0.9, "DD-PBE0": 0.4, "HISS": -1.7, "HSE06, relaxed": 0.9}, "range_in_decades": 3.8, "H's_rate_over_D's": 1.2}, "400 °C": {"prefactor_THz": 1400.0, "log10_of_the_rate_per_second": {"r²SCAN": 4.9, "HSE06": 4.0, "DD-PBE0": 3.6, "HISS": 2.0, "HSE06, relaxed": 4.0}, "range_in_decades": 2.9, "H's_rate_over_D's": 1.1}}, "notes": ["Its prefactor is unusually large, as the modes are much softer at the saddle. The harmonic rate may be too high."]}, {"hop": "from H on metal to a hydroxyl", "saddles_on_the_way": 1, "H_moves_Å": [2.69], "film's_change": {"furthest_move": "Zn by 0.99 Å", "move_over_0.5_Å": "1 Zn", "bonds_broken": "1 Zn–O"}, "saddle": {"its_unstable_mode_moves_most": "H", "hydrogen": [{"nearest_O_Å": 1.359, "next_O_Å": 2.51, "between_those_O_Å": 2.81, "nearest_O's_metals": "Ga at 1.90 Å (4 O), Zn at 2.07 Å (4 O), In at 2.18 Å (5 O)", "its_metals": "Zn at 1.68 Å (2 O), Zn at 1.92 Å (3 O), Zn at 2.17 Å (4 O)", "Bader_charge_e": 0.05}], "atoms_within_3.5_Å_of_the_moving_H_xyz": "H 0.00 0.00 0.00; O -1.34 -0.25 -0.02; Zn 1.00 -0.09 1.35; Zn 1.55 -0.22 -1.12; Zn -1.14 1.61 -0.91; O 0.11 -0.89 -2.34; O 0.66 -1.94 1.55; In -1.10 -2.11 -1.12; O 0.25 2.73 -0.05; Ga -2.62 0.48 1.18; O 0.85 0.83 3.05; Zn 1.07 2.58 1.72; O -2.46 2.12 0.44; O 2.77 -1.67 -0.73; O -0.87 1.80 -2.75; O 2.56 1.24 -1.89", "imaginary_wavenumber_cm⁻¹": 1230}, "end": {"hydrogen_is": "a hydroxyl", "hydrogen": [{"nearest_O_Å": 0.991, "next_O_Å": 1.67, "between_those_O_Å": 2.61, "nearest_O's_metals": "Ga at 1.94 Å (4 O), Zn at 2.09 Å (4 O), In at 2.32 Å (5 O)", "Bader_charge_e": 0.61}], "trapped_electrons": {"of_the_highest_filled_level": "Zn with 2 O has 27% (and gains 0.73 e), Zn with 3 O has 15% (and gains 0.29 e)", "closest_of_those_metals": "Zn–Zn at 2.43 Å, against 3.09 in the perfect film"}}, "end_over_the_start_eV": {"r²SCAN": 0.96, "HSE06": 1.0, "DD-PBE0": 1.1, "HISS": 1.34, "HSE06, relaxed": 0.99}, "barrier_eV": {"r²SCAN": 1.86, "HSE06": 1.96, "DD-PBE0": 2.03, "HISS": 2.2, "HSE06, relaxed": 1.95}, "barrier's_range_across_methods": {"eV": 0.33, "percent_of_their_mean": 17}, "zero-point_change_eV": -0.07, "rates": {"100 °C": {"prefactor_THz": 240.0, "log10_of_the_rate_per_second": {"r²SCAN": -10.8, "HSE06": -12.0, "DD-PBE0": -13.1, "HISS": -15.3, "HSE06, relaxed": -11.9}, "range_in_decades": 4.5, "H's_rate_over_D's": 3.6}, "250 °C": {"prefactor_THz": 86.0, "log10_of_the_rate_per_second": {"r²SCAN": -4.0, "HSE06": -4.9, "DD-PBE0": -5.6, "HISS": -7.2, "HSE06, relaxed": -4.8}, "range_in_decades": 3.2, "H's_rate_over_D's": 2.1}, "400 °C": {"prefactor_THz": 58.0, "log10_of_the_rate_per_second": {"r²SCAN": -0.2, "HSE06": -0.9, "DD-PBE0": -1.4, "HISS": -2.7, "HSE06, relaxed": -0.8}, "range_in_decades": 2.5, "H's_rate_over_D's": 1.8}}, "notes": ["At the end, in r²SCAN, the highest filled level lies over the conduction edge or within 0.3 eV of it, so in a larger cell the band may take its electrons."]}]}], "note_on_the_runs": "A run of rough relaxations has up to four, with the time of all and the steps of the longest.", "run_times": ["rough r²SCAN relaxations of a search, in our DFT code, 10 runs (169 atoms): 139 to 493 s each on 8 vCPUs (AMD EPYC).", "rough r²SCAN bands, with their saddles and descents, in our DFT code, 43 runs (169 atoms): 188 to 2,269 s each on 8 vCPUs (AMD EPYC, Intel Xeon).", "r²SCAN saddle search and single point, in our DFT code, 6 runs (169 atoms): 327 to 566 s each on 8 vCPUs (AMD EPYC).", "single points in HSE06, DD-PBE0, HISS, with the search for lower states, in our DFT code, 10 runs (169 atoms): 40 to 112 s each on one H200.", "HSE06 saddle search and single point, in our DFT code, 4 runs (169 atoms): 29 to 34 s each on one H200.", "r²SCAN relaxation and single point, in our DFT code, 5 runs (169 atoms): 228 to 317 s each on 8 vCPUs (AMD EPYC).", "HSE06 relaxation and single point, in our DFT code, 5 runs (169 atoms): 21 to 32 s each on one H200.", "the whole cell's rough r²SCAN force constants, by finite differences, in our DFT code, 7 runs (169 atoms): 182 to 233 s each on one H200."]}